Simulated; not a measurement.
{"formula": "La2Ni4BiAs3", "space_group": "P-4m2", "property": "optical response and colour of a metal", "method": {"name": "r²SCAN", "program": "dft", "known_error": "In our tests on 21 metals, its reflectance near 633 nm missed the measured one by 4 percentage points in the median, but by 19 to 28 in copper, TiN and AuAl₂, and in an earlier test by 38 in VN."}, "notes": ["The spectrum is that of independent particles, without local fields or spin–orbit coupling. The free electrons' damping isn't calculated, but taken as 0.1 eV. The transitions between bands are smeared by 0.1 eV, and their lifetimes, which would smooth peaks and dips, are left out.", "A reflectance is a flat surface's at normal incidence, and the colour is that of its mirror reflection in daylight. They and ε are means over polarisations. The film is free-standing and has that mean ε, and the sunlight is AM1.5G. The sphere is far smaller than the wavelength, and a value for a range is a mean over photon energy. The dip is the lowest clear local minimum from 390 to 750 nm, and its place is only rough.", "r²SCAN misplaces the f levels of La, so the transitions from or to them are unreliable.", "The lowest plasmon is taken as the first energy at which ε₁ rises through zero with an ε₂ under 2, or under 5 if that zero is sharp. The strongest peak of energy loss can lie far higher. Over 8 eV ε₁ often grazes zero, so the plasmon can be many eV wide, and another zero could have counted. Its energy hasn't been tested against measurement."], "structure": {"cell": {"a": 4.326, "c": 9.759}, "sites": [["La", "2g", 0, 0.5, 0.2276], ["Ni", "1a", 0, 0, 0], ["Ni", "1b", 0.5, 0.5, 0], ["Ni", "2g", 0, 0.5, 0.6372], ["Bi", "1c", 0.5, 0.5, 0.5], ["As", "1d", 0, 0, 0.5], ["As", "2g", 0, 0.5, 0.8788]], "relaxed_in": "r²SCAN", "starting_structure": "a calculated one from the Alexandria database"}, "values": {"unscreened_plasma_energy_of_free_electrons_eV": 3.36, "least_unscreened_plasma_energy_over_polarisations_eV": 2.76, "polarisation_of_plasmon_and_onset": "across c", "lowest_plasmon_eV": 14.98, "interband_onset_eV": null, "reflectance_percent": {"450 nm": 40, "550 nm": 48, "633 nm": 47, "650 nm": 46}, "permittivity_at_633_nm": {"ε1": 4.2, "ε2": 15}, "dip_in_reflectance": {"wavelength_nm": 420, "reflectance_percent": 38}, "interband_ε2": {"0.5 eV": 78, "0.75 eV": 32, "1 eV": 25, "1.25 eV": 19, "1.5 eV": 14, "2 eV": 15, "3 eV": 11, "5 eV": 7.6}, "colour_CIELAB": {"L*": 74, "a*": -4, "b*": 8, "C*": 8}, "sunlight_absorbed_by_an_opaque_piece_percent": 47, "daylight_through_a_10_nm_film_percent": 29, "width_of_hyperbolic_range_eV": 0.0, "absorption_of_a_small_sphere_in_water_um2_per_um3": {"400 to 700 nm": 16, "700 to 1350 nm": 7.7}, "mean_interband_ε2_from_800_to_2500_nm": 29}, "ground_state": {"method": "r²SCAN", "program": "dft", "energy_above_hull_meV_per_atom": 87, "magnetic_order": "none"}, "notes_on_the_results": {"notes": ["The free electrons' plasma energy is 3.36 eV (3.6 across c and 2.8 along c). The plasmon is given for light polarised across c, where the crystal conducts best. That polarisation's ε₁ first rises through zero at 1.74 eV, but with an ε₂ of 16 that is too damped to count as a plasmon. The lowest zero that is sharp, or has little loss, is the plasmon at 14.98 eV.", "Up to 8 eV, the mean ε₂ of the transitions between bands has local peaks of 15 at 3.4 eV and 11 at 5.7 eV. For light polarised across c, the ε₂ of the transitions between bands is already over 1 at 0.3 eV, the lowest energy that is looked at, so no onset is given. A clear window, in which it stays under 1 just above the plasmon, is looked for only where the plasmon lies under 5 eV.", "At 633 nm, depending on the polarisation, it reflects 49% across c and 41% along c, a contrast of 8 points.", "Between 0.5 and 5 eV, a small sphere of it in water absorbs with its most prominent peak at 4.56 eV, where its cross-section for each volume is 55 μm² per μm³ and ε is −1.7 + 8.0i for the polarisation that absorbs most. The sphere's plasmon needs ε₁ near −3.5 and a small ε₂.", "From 3.88 eV to 4.94 eV, ε₁ is negative for one polarisation and positive for another, and that is the widest of several such stretches. But to count as hyperbolic it has to be larger in size than ε₂ in both, and no such range is 0.05 eV wide. Within that stretch it comes nearest at 4.62 eV, where ε is −1.4 + 7.9i across c and 1.3 + 7.5i along c."]}, "run_times": {"this_property": ["r²SCAN single point with independent-particle optics (10 atoms, 294 k-points, 147-point k-mesh for the optics, 176 bands, k·p interpolation between the k-points): 2.0 min on 4 vCPUs (AMD EPYC)."]}}